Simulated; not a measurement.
{"formula": "ScMgRuCu", "space_group": "F-43m", "property": "relaxed structure and formation energy", "method": {"name": "r²SCAN", "program": "dft", "known_error": "On alloys and other crystals with few anions or none in our tests, it missed measured formation enthalpies by 0.05 eV per atom and volumes by 1.5% on average. Its competing phases and elements may have used any of our builds. Put on one zero, their energies agreed within 0.13 meV per atom in nine of ten, but about one magnetic run in fifty ended in another state."}, "notes": ["A learned potential took the relaxation's first steps, and DFT finished it. No distortion of lower symmetry was looked for, except any that an order of spins or orbitals brings, so the crystal may be unstable against one.", "The hull is built from a list of measured and predicted phases of these elements, in the same method. Most of those were relaxed by a learned potential and then loosely by DFT, which in a few left the potential's cell as it was.", "In our tests the cohesive energies of 22 transition metals missed by 0.4 eV per atom on average, and a compound carries its elements' errors in proportion.", "The states at the Fermi level are averaged over about 0.1 eV.", "The formation energy is relative to hcp Sc (ferromagnetic in r²SCAN, unlike the real metal; the moments lower that metal by about 40 meV per Sc atom), hcp Mg, hcp Ru and fcc Cu.", "Our list of phases has no other structure of this formula, so none was compared."], "structure": {"cell": {"a": 6.31}, "sites": [["Sc", "4a", 0, 0, 0], ["Mg", "4b", 0.5, 0.5, 0.5], ["Ru", "4c", 0.25, 0.25, 0.25], ["Cu", "4d", 0.75, 0.75, 0.75]], "relaxed_in": "r²SCAN", "before_relaxation": {"source": "a calculated one from the Alexandria database", "space_group": "F-43m", "cell": {"a": 6.363}, "sites": [["Sc", "4a", 0, 0, 0], ["Mg", "4b", 0.5, 0.5, 0.5], ["Ru", "4c", 0.25, 0.25, 0.25], ["Cu", "4d", 0.75, 0.75, 0.75]]}}, "values": {"formation_energy_eV_per_atom": -0.232, "energy_above_hull_meV_per_atom": 110, "cohesive_energy_eV_per_atom": 4.21, "band_gap_eV": 0.0, "states_at_fermi_level_per_eV_per_atom": 0.25, "unenhanced_sommerfeld_coefficient_mJ_per_K2_per_mol_of_atoms": 0.58, "density_g_per_cm3": 6.18, "volume_Å3_per_atom": 15.7, "magnetic_order": "none", "dimensions_of_bonding": 3, "is_polar": false, "nearest_neighbours_Å": {"Mg–Ru": 2.73, "Sc–Cu": 2.73, "Sc–Ru": 2.73}, "neighbours": {"Sc": "4 Cu at 2.73 Å, 4 Ru at 2.73 Å and 6 Mg at 3.15 Å", "Mg": "4 Ru at 2.73 Å, 4 Cu at 2.73 Å and 6 Sc at 3.15 Å", "Ru": "4 Sc at 2.73 Å, 4 Mg at 2.73 Å and 6 Cu at 3.15 Å", "Cu": "4 Sc at 2.73 Å, 4 Mg at 2.73 Å and 6 Ru at 3.15 Å"}, "lowest_mixture_of_other_formulas": [{"formula": "Sc6Ru5Cu", "space_group": "Immm", "share_of_atoms": 0.5, "formation_energy_eV_per_atom": -0.565, "structure_is_from": "Alexandria"}, {"formula": "MgCu2", "space_group": "Fd-3m", "share_of_atoms": 0.229, "formation_energy_eV_per_atom": -0.126, "structure_is_from": "the Materials Project"}, {"formula": "Mg2Cu", "space_group": "Fddd", "share_of_atoms": 0.167, "formation_energy_eV_per_atom": -0.095, "structure_is_from": "the Materials Project"}, {"formula": "Mg3Ru2", "space_group": "P4_132", "share_of_atoms": 0.104, "formation_energy_eV_per_atom": -0.138, "structure_is_from": "the Materials Project"}], "energy_above_that_mixture_meV_per_atom": 110}, "notes_on_the_results": {"notes": ["No lower state came from starting with parallel or opposed spins.", "Its electrons could fill whole bands, but these overlap the next by at least 0.89 eV."]}, "run_times": {"relaxation_and_ground_state": ["The learned potential PET-MAD, first guess at the structure, which DFT may not use (4 atoms): 9 s on 4 vCPUs (AMD EPYC).", "r²SCAN single point, 7 runs: from 7 s (4 atoms, 8×8×8 k-mesh, light settings) to 19 s (8 atoms, 256 k-points, spin-polarised, light settings) on 4 vCPUs (Intel Xeon), summing to 77 s.", "r²SCAN relaxation, 2 runs (4 atoms): 11 s (9×9×9 k-mesh, 4 steps) and 30 s (15×15×15 k-mesh, 5 steps) on 4 vCPUs (Intel Xeon).", "r²SCAN single point with band energies (4 atoms, 9×9×9 k-mesh, bands at 132 k-points): 11 s on 4 vCPUs (Intel Xeon).", "Together these used 9.2 vCPU-minutes."]}}